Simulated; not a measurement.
{"formula": "P3BrCl14", "space_group": "I4/m", "property": "refractive index and optical absorption", "method": {"name": "r²SCAN+rVV10 by independent particles, moved to HSE06's gap, without excitons, local fields, phonons or spin–orbit coupling", "program": "dft", "known_error": "In our tests on three crystals of molecules or rare-gas atoms the refractive index was 6 to 9% too high, partly because their relaxed cells are denser than the measured ones."}, "notes": ["The onsets rest on HSE06's gap, which is too narrow in such crystals, and leave out excitons, which lower a real edge and so take back much of that error, or reverse it. In our two tests, that gap lay 0.3 and 0.4 eV above the measured edge of absorption.", "The remaining notes are on the crystal's structure and ground state.", "In a crystal of molecules, the gap in r²SCAN+rVV10 was typically 35 to 45% narrower than by G₀W₀ in our tests."], "caution": "Some of these results are doubtful; see the notes after them.", "structure": {"cell": {"a": 8.669, "c": 12.055}, "sites": [["P", "2a", 0, 0, 0], ["P", "4d", 0, 0.5, 0.25], ["Br", "2b", 0, 0, 0.5], ["Cl", "4e", 0, 0, 0.1776], ["Cl", "8h", 0.1083, 0.2248, 0], ["Cl", "16i", 0.0503, 0.3221, 0.3434]], "relaxed_in": "r²SCAN+rVV10", "starting_structure": "a calculated one from the Materials Project"}, "values": {"refractive_index_at_long_wavelengths": 1.94, "electronic_permittivity": 3.77, "refractive_index_at_589_nm": 2.04, "refractive_index_at_589_nm_by_polarisation": {"across c": 2.03, "along c": 2.06}, "birefringence_at_long_wavelengths": 0.011, "birefringence_at_589_nm": 0.028, "abbe_number": 8.8, "onset_of_direct_absorption_at_1_per_μm_eV": 2.94, "onset_above_band_gap_eV": 0.1, "onset_of_direct_absorption_at_10_per_μm_eV": 2.99, "direct_absorption_at_589_nm_per_μm": 0, "efficiency_of_an_ideal_solar_cell_0.5_μm_thick_by_direct_absorption_percent": 4.8}, "ground_state": {"method": "r²SCAN+rVV10", "program": "dft", "energy_above_hull_meV_per_atom": 0, "magnetic_order": "none"}, "notes_on_the_results": {"notes": ["Every transition is moved up by 0.70 eV, which makes the least direct gap 2.94 eV, as in HSE06. The band gap in HSE06 is 2.84 eV, and without phonons nothing is absorbed between the two.", "The transition across r²SCAN+rVV10's least direct gap, at Γ, is allowed: its Kane energy 2|p|²/m is 1.66 eV, as a mean over polarisations (1.4 across c and 2.1 along c). That is summed over the 3 transitions within about 0.03 eV of the lowest.", "Up to 10 eV, the mean ε₂, smoothed by 0.1 eV, has 6 peaks, of which the lowest in energy and the most prominent are 1.5 at 3.1 eV, 4.9 at 3.6 eV, 2.2 at 4.9 eV and 9.1 at 8.7 eV.", "Sunlight (AM1.5G) offers 2.8 mA/cm² above the band gap of 2.84 eV, of which a film 500 nm thick on a mirror, with no reflection at its front, absorbs 2.1 by direct transitions. With only the radiative loss of a perfect absorber with that gap, a film's efficiency would be 4.8%.", "Spin–orbit coupling, which is left out, narrows the least direct gap by 0.15 eV, and may move the onsets by as much.", "The remaining notes are on the crystal's structure and ground state.", "The crystal's relaxation began in space group I4 with 18 atoms in the primitive cell, and ended within 0.03 Å of the higher symmetry of space group I4/m."]}, "run_times": {"this_property": ["HSE06 single point with band energies (18 atoms, 3×3×3 k-mesh, bands at 7 k-points): 53 s on 16 vCPUs (Intel Xeon).", "r²SCAN+rVV10 single point with independent-particle optics (18 atoms, 4×4×4 k-mesh, 143 bands, k·p interpolation between the k-points): 84 s on 4 vCPUs (Intel Xeon).", "r²SCAN+rVV10 single point with independent-particle optics (18 atoms, 4×4×4 k-mesh, 1 k-point for the optics, 32 empty bands): 58 s on 4 vCPUs (Intel Xeon).", "Together these used 24 vCPU-minutes."]}}